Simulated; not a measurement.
{"formula": "C18H26CuN4O8S2", "space_group": "P-1", "property": "magnetic ordering temperature, exchange couplings and magnons", "method": {"name": "r²SCAN+rVV10 fit to collinear orders' energies, with a classical Monte Carlo", "program": "The DFT code and UppASD 6.0.2", "known_error": "Our tests had too few crystals with such spins to give its error."}, "notes": ["These values belong to the calculated collinear order, which may well not be the real one, and another order would have others.", "The couplings are from the energies of collinear orders, with the relaxed crystal held. 12 runs were made, in cells of up to 118 atoms. The k-meshes have 12 points.", "The Curie–Weiss temperature is much rougher than an ordering temperature, and can have the wrong sign where couplings compete.", "With the same couplings, quantum spins S would have mean-field and Curie–Weiss temperatures (S + 1)/S times as large as these classical ones.", "The remaining notes are on the crystal's structure and ground state.", "r²SCAN binds monovalent Cu in oxides too weakly against divalent Cu and the metal, by about 0.1 eV for each Cu atom in our test against measurement. So it makes Cu₂O unstable against CuO and Cu, though the real one is stable.", "Without a U, the gap in r²SCAN+rVV10 of a compound with moments on an open d shell can be several times too narrow.", "r²SCAN+rVV10 can choose the wrong magnetic order, or give one to a crystal that really has none."], "caution": "Some of these results are doubtful; see the notes after them.", "structure": {"cell": {"a": 6.855, "b": 8.364, "c": 9.419, "alpha": 86.9, "beta": 77.57, "gamma": 83.95}, "sites": [["N", "2i", 0.0182, 0.7746, 0.6172], ["N", "2i", 0.2832, 0.8876, 0.9793], ["H", "2i", -0.0223, 0.4725, 0.3367], ["H", "2i", 0.0465, 0.7824, 0.3914], ["H", "2i", 0.1186, 0.9775, 0.6751], ["H", "2i", 0.1663, 0.3863, 0.4309], ["H", "2i", 0.1721, 0.6243, 0.1257], ["H", "2i", 0.1932, 0.3531, 0.2431], ["H", "2i", 0.1938, 0.3523, 0.0243], ["H", "2i", 0.2161, 0.8949, 0.4558], ["H", "2i", 0.2561, 0.6835, 0.4551], ["H", "2i", 0.3158, 0.886, 0.0803], ["H", "2i", 0.3705, 0.966, 0.913], ["H", "2i", 0.4643, 0.8052, 0.7077], ["H", "2i", 0.483, 0.5374, 0.6073], ["Cu", "1a", 0, 0, 0], ["C", "2i", 0.0259, 0.8793, 0.7152], ["C", "2i", 0.0864, 0.3686, 0.3456], ["C", "2i", 0.1406, 0.7852, 0.471], ["C", "2i", 0.2441, 0.6023, 0.0134], ["C", "2i", 0.2558, 0.4516, 0.957], ["C", "2i", 0.3154, 0.7308, 0.9232], ["C", "2i", 0.3399, 0.4283, 0.8103], ["C", "2i", 0.4054, 0.7062, 0.7777], ["C", "2i", 0.4169, 0.5546, 0.7212], ["O", "2i", 0.0656, 0.1285, 0.1543], ["O", "2i", 0.1378, 0.1858, 0.8091], ["O", "2i", 0.3648, 0.259, 0.5828], ["O", "2i", 0.4978, 0.1294, 0.7857], ["S", "2i", 0.3362, 0.2368, 0.7399]], "relaxed_in": "r²SCAN+rVV10", "starting_structure": "a measured one from the Crystallography Open Database"}, "values": {"curie_temperature_K": null}, "ground_state": {"method": "r²SCAN+rVV10", "program": "dft", "energy_above_hull_meV_per_atom": 191, "magnetic_order": "ferromagnetic", "kind_of_order_is_decided_in_this_method": false}, "notes_on_the_results": {"notes": ["The fit is too poor for any of the figures below to be given as a value. Such a misfit comes from couplings of more than two spins, from orbitals that are filled differently in different orders, or from longer couplings than could be fitted.", "They are fitted to E = −Σ J e·e over pairs of unit vectors, so a positive J favours parallel spins. There are 3 couplings, out to 9.4 Å, which take in those of longer bonds. Of the couplings, 1 is too small to tell from none, and taken as none. The fit misses the energies by 0.00 meV per spin, where those energies span 0.06 meV per spin. The spins are Cu 1.0 μB, by the orders' net moments.", "The chief couplings in meV, each with the first atom's number of such neighbours: Cu–Cu −0.02 (2 at 6.86 Å), −0.01 (2 at 8.36 Å).", "All of one atom's couplings add up to: Cu −0.05 meV.", "Cooled in UppASD, the model ends in a spiral or canted state, 0.06 meV per spin below this order. In that state the Cu–Cu pairs at 6.86 Å that are parallel in this order have a mean cosine of −1.00, and the Cu–Cu pairs at 8.36 Å that are parallel in this order have a mean cosine of −1.00.", "In a classical Monte Carlo (UppASD) the cooled state orders at 0.09 K, against 0.21 K in mean field. That state isn't the collinear order that was calculated. In one direction its order has next to no stiffness, since its layers or chains are hardly coupled or since couplings cancel, and a lone layer or chain of such spins never quite orders. So the Monte Carlo's figure is only an estimate: the temperature at which the order spreads across the finite sample that was simulated, or across one of its layers. Whether and where the real crystal orders would depend on its anisotropy and on quantum fluctuations, which are left out. The Curie–Weiss temperature is −0.21 K.", "The remaining notes are on the crystal's structure and ground state.", "Its volume ends 6% smaller than in the measured structure from which it began. The calculation leaves out thermal and zero-point expansion.", "The magnetic order is undecided, since the lowest states are too close to rank with confidence.", "The gap depends on the order: in r²SCAN+rVV10 and on the same k-points, another state, with opposed spins and no net moment, has a gap that is 0.08 eV wider."]}, "run_times": {"this_property": ["r²SCAN+rVV10 single point, 12 runs (118 atoms, 12 k-points, spin-polarised): 22 to 43 s each on 16 vCPUs (AMD EPYC), summing to 6.0 min.", "UppASD, classical Heisenberg Monte Carlo temperature scan with the model's ground state (1 spin and 2 couplings per cell, supercells of some thousands of spins): 49 s on 16 vCPUs (Intel Xeon).", "Together these used 1.8 vCPU-hours."]}}